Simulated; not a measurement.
{"series": "Ir on B's site in different crystals", "what_changes": "the host, in order of its band gap", "about": "These values are gathered from the members' own records, and the series may have further members that aren't given here. A pair of members is compared in the methods that have both. The methods disagree on it if two put it in opposite orders, each by more than any stated margin, and it's otherwise too close to tell if one is within that margin. Signs are counted likewise. A percentage is null where the mean size is within the margin. Agreement between methods doesn't show that they're right.", "quantities": [{"quantity": "the donor level, at which it stops being positive, in eV below the conduction-band bottom", "methods_and_checks": ["Each member is one guest atom in a supercell at one k-point, corrected for the cell's size, and usually by a larger cell in r²SCAN, which in narrow gaps has four. With VASP its structures were searched for in PBEsol and relaxed in r²SCAN, with rVV10 where that is named. The hybrids HSE06 and DD-RSH-CAM, in our DFT code, start mainly from those and from each other's, and r²SCAN's levels are set against HSE06's band edges, so the three aren't independent. Spin–orbit coupling is left out. Where an element has several sites, members may be on different ones. A value that isn't settled is left out, and the members' own records have further doubts. On 104 measured levels r²SCAN was 14% of the gap off on average, which passed our mark. It missed on 3d metals on a site and in Ge. On 105 measured levels HSE06 was 13% of the gap off on average, which passed our mark. It missed on 3d metals on a site, on interstitials and in Ge. On 98 measured levels DD-RSH-CAM was 16% of the gap off on average, which passed our mark. It missed on 3d metals on a site, on interstitials, in Ge, on single acceptors, on interstitial hydrogen and on 3d metals. The tests of the method as it's run here weren't blind: the calculation, and our rules for which values count, were refined after results on those cases had been seen, though nothing was fitted to them. In earlier blind tests against measurement, all three passed our mark on hydrogen and missed it on single donors, and r²SCAN passed it on 3d metals and missed it on single acceptors. A level in the gap is never negative, so the tally of signs says nothing here."], "members": [{"member": "BAs (F-43m)", "r²SCAN": 1.02, "HSE06": 1.14, "DD-RSH-CAM": 1.08}, {"member": "BP (F-43m)", "r²SCAN": 0.99, "HSE06": 1.15, "DD-RSH-CAM": 1.1}, {"member": "Al7BN8 (Cm)", "r²SCAN": 3.1, "HSE06": 3.25, "DD-RSH-CAM": 3.68}, {"member": "BN (P6_3/mmc)", "r²SCAN+rVV10": 3.93, "HSE06": 3.96, "DD-RSH-CAM": 4.51}, {"member": "BN (F-43m)", "r²SCAN": 2.81, "HSE06": 3.04, "DD-RSH-CAM": 3.35}], "agreement": {"margin": 0.05, "all methods": {"on_each_member's_sign": {"agree": 5, "disagree": 0}, "on_each_pair's_order": {"agree": 9, "disagree": 0, "too_close_to_tell": 1}}, "DD-RSH-CAM against HSE06": {"on_each_member's_sign": {"agree": 5, "disagree": 0}, "on_each_pair's_order": {"agree": 9, "disagree": 0, "too_close_to_tell": 1}, "mean_difference": 0.236, "mean_absolute_difference_as_percent_of_the_mean_size": 11.2, "mean_absolute_difference_in_changes_between_members_as_percent_of_their_mean_size": 22.0}, "r²SCAN against HSE06": {"on_each_member's_sign": {"agree": 4, "disagree": 0}, "on_each_pair's_order": {"agree": 5, "disagree": 0, "too_close_to_tell": 1}, "mean_difference": -0.165, "mean_absolute_difference_as_percent_of_the_mean_size": 7.7, "mean_absolute_difference_in_changes_between_members_as_percent_of_their_mean_size": 4.1}}}, {"quantity": "the acceptor level, at which it turns negative, in eV above the valence-band top", "methods_and_checks": ["Each member is one guest atom in a supercell at one k-point, corrected for the cell's size, and usually by a larger cell in r²SCAN, which in narrow gaps has four. With VASP its structures were searched for in PBEsol and relaxed in r²SCAN, with rVV10 where that is named. The hybrids HSE06 and DD-RSH-CAM, in our DFT code, start mainly from those and from each other's, and r²SCAN's levels are set against HSE06's band edges, so the three aren't independent. Spin–orbit coupling is left out. Where an element has several sites, members may be on different ones. A value that isn't settled is left out, and the members' own records have further doubts. On 104 measured levels r²SCAN was 14% of the gap off on average, which passed our mark. It missed on 3d metals on a site and in Ge. On 105 measured levels HSE06 was 13% of the gap off on average, which passed our mark. It missed on 3d metals on a site, on interstitials and in Ge. On 98 measured levels DD-RSH-CAM was 16% of the gap off on average, which passed our mark. It missed on 3d metals on a site, on interstitials, in Ge, on single acceptors, on interstitial hydrogen and on 3d metals. The tests of the method as it's run here weren't blind: the calculation, and our rules for which values count, were refined after results on those cases had been seen, though nothing was fitted to them. In earlier blind tests against measurement, all three passed our mark on hydrogen and missed it on single donors, and r²SCAN passed it on 3d metals and missed it on single acceptors. A level in the gap is never negative, so the tally of signs says nothing here."], "members": [{"member": "BAs (F-43m)", "r²SCAN": 1.54, "HSE06": 1.49, "DD-RSH-CAM": 1.51}, {"member": "BP (F-43m)", "r²SCAN": 1.92, "HSE06": 1.84, "DD-RSH-CAM": 1.87}, {"member": "Al7BN8 (Cm)", "r²SCAN": 3.13, "HSE06": 2.99, "DD-RSH-CAM": 3.32}, {"member": "BN (P6_3/mmc)", "r²SCAN+rVV10": 3.8, "HSE06": 3.8, "DD-RSH-CAM": 4.51}, {"member": "BN (F-43m)", "r²SCAN": 3.88, "HSE06": 3.74, "DD-RSH-CAM": 4.12}], "agreement": {"margin": 0.05, "all methods": {"on_each_member's_sign": {"agree": 5, "disagree": 0}, "on_each_pair's_order": {"agree": 10, "disagree": 0}}, "DD-RSH-CAM against HSE06": {"on_each_member's_sign": {"agree": 5, "disagree": 0}, "on_each_pair's_order": {"agree": 10, "disagree": 0}, "mean_difference": 0.294, "mean_absolute_difference_as_percent_of_the_mean_size": 10.6, "mean_absolute_difference_in_changes_between_members_as_percent_of_their_mean_size": 26.5}, "r²SCAN against HSE06": {"on_each_member's_sign": {"agree": 4, "disagree": 0}, "on_each_pair's_order": {"agree": 6, "disagree": 0}, "mean_difference": 0.102, "mean_absolute_difference_as_percent_of_the_mean_size": 4.1, "mean_absolute_difference_in_changes_between_members_as_percent_of_their_mean_size": 4.2}}}, {"quantity": "formation energy from the elements at 0 K, with the Fermi level in mid-gap, in eV", "methods_and_checks": ["The guest comes from its element at 0 K, and any atom that it replaces returns to its own, so no compound limits their chemical potentials. The Fermi level is in the middle of HSE06's gap, and each method has its own lowest charge there. The elements have r²SCAN's structures and magnetic orders in each method, but for weak moments and moves worth under 0.05 eV, and any change that r²SCAN found in a larger supercell is added in each. Unless it's noted otherwise, the r²SCAN and rev-vdW-DF2 values are VASP's, shifted by our DFT code's difference from it on single points in r²SCAN. The HSE06 value comes from the same code and supercells as its levels, with no dispersion forces. The rev-vdW-DF2 value comes from single points in VASP on r²SCAN's structures and spins, at each charge within 0.5 eV of the lowest in r²SCAN. HSE06's and rev-vdW-DF2's formation energies haven't been checked against measurements."], "members": [{"member": "BAs (F-43m)", "note": "HSE06's value rests on elemental Ir, and a hybrid is poorly suited to a metal with partly filled d bands.", "r²SCAN": 3.03, "HSE06": 2.86, "rev-vdW-DF2": 3.24}, {"member": "BP (F-43m)", "note": "HSE06's value rests on elemental Ir, and a hybrid is poorly suited to a metal with partly filled d bands.", "r²SCAN": 3.24, "HSE06": 3.12, "rev-vdW-DF2": 3.43}, {"member": "Al7BN8 (Cm)", "note": "HSE06's value rests on elemental Ir, and a hybrid is poorly suited to a metal with partly filled d bands.", "r²SCAN": 4.39, "HSE06": 4.11, "rev-vdW-DF2": 4.74}, {"member": "BN (P6_3/mmc)", "note": "HSE06's value rests on elemental Ir, and a hybrid is poorly suited to a metal with partly filled d bands.", "r²SCAN+rVV10": 8.46, "HSE06": 8.37, "rev-vdW-DF2": 8.29}, {"member": "BN (F-43m)", "note": "The charge in mid-gap is +1 in r²SCAN, 0 in HSE06, 0 in rev-vdW-DF2. HSE06's value rests on elemental Ir, and a hybrid is poorly suited to a metal with partly filled d bands. The shift of VASP's values is 0.33 eV downwards.", "r²SCAN": 13.07, "HSE06": 12.79, "rev-vdW-DF2": 13.07}], "agreement": {"margin": 0.1, "all methods": {"on_each_member's_sign": {"agree": 5, "disagree": 0}, "on_each_pair's_order": {"agree": 10, "disagree": 0}}, "rev-vdW-DF2 against HSE06": {"on_each_member's_sign": {"agree": 5, "disagree": 0}, "on_each_pair's_order": {"agree": 10, "disagree": 0}, "mean_difference": 0.304, "mean_absolute_difference_as_percent_of_the_mean_size": 5.4, "mean_absolute_difference_in_changes_between_members_as_percent_of_their_mean_size": 6.1}, "r²SCAN against HSE06": {"on_each_member's_sign": {"agree": 4, "disagree": 0}, "on_each_pair's_order": {"agree": 6, "disagree": 0}, "mean_difference": 0.213, "mean_absolute_difference_as_percent_of_the_mean_size": 3.7, "mean_absolute_difference_in_changes_between_members_as_percent_of_their_mean_size": 1.9}}}]}